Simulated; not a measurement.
{"formula": "BaNpO4(OH)·H2O", "space_group": "P-1", "property": "lattice thermal conductivity", "of": {"temperature_K": 300}, "method": {"name": "the phonons' Boltzmann equation with three-phonon, four-phonon and isotope scattering, and wave-like tunnelling between branches, on forces from r²SCAN", "program": "The DFT code, phono3py 4.13 and FourPhonon 1.3, with our own scripts for the force constants", "known_error": "In our tests near 300 K, some in PBEsol, crystals that were too anharmonic for this method or had imaginary modes came out at 0.3 to 4 times the measured value."}, "notes": ["The crystal is taken as perfectly ordered, and any mixing of its elements on one kind of site, as in a solid solution, would usually lower the conductivity, and greatly if their masses differ widely.", "An element's sites are numbered in the order in which the structure lists them.", "Np is taken as one isotope, and the defects that radioactive decay leaves in a real crystal, which lower its conductivity, are left out.", "Wavevectors q are in the reciprocal axes of the conventional cell.", "The vibrations are calculated without spin–orbit coupling, which can shift them with such heavy atoms.", "We haven't tested the vibrations of any compound of Np, Pu, Am or Cm against measurement.", "The remaining notes are on the crystal's structure and ground state.", "Where empty 5f levels set the gap, that in r²SCAN can be far narrower than a hybrid functional's, and we haven't tested it against measurement.", "With spin–orbit coupling a gap in r²SCAN is usually too narrow, so it needn't be nearer the real one than the gap without."], "caution": "Some of these results are doubtful; see the notes after them.", "values": {"conductivity_W_per_m_K": null}, "structure": {"cell": {"a": 6.79, "b": 7.009, "c": 7.406, "alpha": 89.58, "beta": 65.52, "gamma": 66.42}, "sites": [["Ba", "2i", 0.2089, 0.4601, 0.167], ["Np", "1a", 0, 0, 0], ["Np", "1h", 0.5, 0.5, 0.5], ["O", "2i", 0.0754, 0.2341, 0.9799], ["O", "2i", 0.2108, 0.4918, 0.54], ["O", "2i", 0.2475, 0.8418, 0.0712], ["O", "2i", 0.2938, 0.8658, 0.6585], ["O", "2i", 0.3207, 0.0808, 0.3245], ["O", "2i", 0.4648, 0.4384, 0.7554], ["H", "2i", 0.2667, 0.9543, 0.5612], ["H", "2i", 0.3443, 0.964, 0.2354], ["H", "2i", 0.4774, 0.061, 0.3121]], "relaxed_in": "r²SCAN", "starting_structure": "a calculated one from the Materials Project"}, "ground_state": {"method": "r²SCAN", "program": "dft", "energy_above_hull_meV_per_atom": 30, "magnetic_order": "none"}, "notes_on_the_results": {"notes": ["The conductivity isn't settled, since the calculation gives its phonons a mean width of 18.8% of their frequencies, counting none as over 100%, which is too wide for the method, whose limit is 8%. That width may be the method's error, since the crystal has stiff bonds, with phonons up to 3622 cm⁻¹, and where such bonds swing, as in a molecular ion, this method can overstate four-phonon scattering. Without four-phonon scattering, whose calculated rates are unsure once they are so high, the mean width would be 5.6%. The fitted force constants give no imaginary phonon.", "The solution itself came to 1.49 W/(m K), as a mean over directions. That and the figures below may be far off, and count as no values. In our tests, crystals that were too anharmonic mostly came out at 0.4 to 0.9 times their measured conductivities, but CuI at 4 times. The force constants were fitted to the forces in 142 randomly displaced supercells, with Born charges found by perturbation theory with r²SCAN.", "By direction, the solution came to 1.82 W/(m K) along a, 1.51 along b and 1.60 along c, and its principal values are 1.17, 1.24 and 2.05. The lowest lies 39° from b.", "The heat capacity is 2.12 MJ/(m³ K). In displacements as large as classical thermal motion's, the cubic forces are 17% of the harmonic ones. The strongest bonds set that figure, which says little of a loosely held atom. Over all the modes, most of which carry little heat, the phonons' widths are on average 18.8% of their frequencies, and would be 5.6% without four-phonon scattering. Four-phonon collisions make 23% of the scattering of those that carry the heat.", "Half of the heat is carried by phonons below 34 cm⁻¹, and nine tenths below 94, in a spectrum that reaches 3622 and whose widest gap runs from 1560 to 3427. Half is carried by free paths of over 12 nm, in modes that hold 0.53% of the heat capacity. Half is carried by phonons that are faster than 2.0 km/s, and half by those that live longer than 5.6 ps. These medians follow whichever modes still carry the heat, so more scattering can raise them.", "By frequency, in steps of 25 cm⁻¹ from zero, the shares of the heat are 29, 46, 11, 4, 2, 1, 0, 1, 1 and 0%, with 5% above 250. By branch, counted from the lowest at each wavevector, the first 6 carry 26, 29, 24, 4, 2 and 2%, and the other 60 together 12%.", "These are the 8 modes with the largest shares of the heat on this mesh of 343 wavevectors, each with its number of equivalent wavevectors, its frequency, speed and lifetime, and their joint share: branch 3 at q = (0, 1/7, 0), ×2, 27 cm⁻¹, 3.4 km/s, 13 ps, 3.6%; branch 2 at q = (1/7, 0, 0), ×2, 19 cm⁻¹, 3.0 km/s, 16 ps, 3.4%; branch 3 at q = (0, 0, 1/7), ×2, 29 cm⁻¹, 3.9 km/s, 8.3 ps, 2.8%; branch 3 at q = (1/7, 0, 1/7), ×2, 35 cm⁻¹, 4.1 km/s, 6.5 ps, 2.6%; branch 3 at q = (1/7, 1/7, 0), ×2, 32 cm⁻¹, 3.6 km/s, 8.0 ps, 2.5%; branch 3 at q = (1/7, 0, 0), ×2, 29 cm⁻¹, 3.5 km/s, 9.1 ps, 2.5%; branch 1 at q = (0, 0, 1/7), ×2, 15 cm⁻¹, 2.1 km/s, 24 ps, 2.3%; branch 1 at q = (1/7, 0, 0), ×2, 15 cm⁻¹, 2.2 km/s, 20 ps, 2.2%. The modes nearest Γ also stand for the longer waves that the mesh misses, so their shares, and those of the lowest frequencies, depend on the mesh. The four-phonon rates are sampled at random, so the lifetime and share of a mode that is scattered mostly that way can be far off.", "It would be 18% higher without four-phonon scattering, the same with one isotope of each element, and the same by relaxation times, which treat every collision as resisting the flow. Tunnelling between modes gives 56% of it, or 0.84 W/(m K), which is left out of the shares of the heat above. Our own correction for the longest sound waves, which phono3py's mesh samples poorly, gives 8% of the conductivity. In grains of 100 nm, whose walls scatter every phonon, it is 1.38 W/(m K), or 93% as much. That includes 0.84 W/(m K) of tunnelling, which was calculated again with the walls' scattering added to the modes' widths. Of the heat in those grains, tunnelling aside, half is carried below 36 cm⁻¹ and nine tenths below 112, and the lowest three branches carry 75%. With tunnelling, the conductivity within such a grain is 1.71 W/(m K) along a, 1.39 along b and 1.48 along c. Tunnelling isn't calculated again for the mean values without four-phonon scattering and with one isotope of each element, but is held at 0.84 W/(m K).", "By the fitted force constants, the lowest optical mode at Γ is 52 cm⁻¹, with 51% of its kinetic energy on Np (29% on Np1 and 22% on Np2), 30% on Ba and 17% on O; and the lowest mode of the waves that double the cell, at q = (0, 1/2, 0), is 27 cm⁻¹, with 45% of its kinetic energy on Ba, 40% on Np (40% on Np2) and 14% on O. Under 40 cm⁻¹ the fit can be off by tens of cm⁻¹, and can hide a weak instability. A mode can be low because its atoms are heavy, so these shares needn't show which atom is held most loosely.", "At 300 K its phonons are strongly damped. Heat then also shifts their frequencies, which is left out, and can change the value by a third or more. The widths and the four-phonon share may be too high, and the conductivity too low, since the crystal has stiff bonds, with phonons up to 3622 cm⁻¹, and where such bonds swing, as in a molecular ion, this method can overstate four-phonon scattering. Hydrogen's zero-point motion is large, and its effect on the force constants is left out. In our test, r²SCAN gave LiH 1.5 times its measured conductivity, and NaH 3 times a pressed pellet's.", "A separate calculation of its harmonic spectrum, by frozen waves, found no imaginary mode at its own wavevectors."]}, "run_times": {"this_property": ["Drawing of randomly displaced supercells: 3 s on 4 vCPUs (AMD EPYC).", "r²SCAN single point, 146 runs: from 24 s (66 atoms, 9 k-points) to 6.5 min (110 atoms, 9 k-points) on 16 vCPUs, summing to 4.3 h.", "r²SCAN DFPT permittivity and Born charges with their ground state (22 atoms, 60 k-points, 96-point k-mesh for the field's response in a reduced basis): 8.1 min on 16 vCPUs (Intel Xeon).", "phono3py and FourPhonon, phonon Boltzmann transport with three-phonon scattering and randomly sampled four-phonon processes, after a fit of force constants to given forces (22 atoms, 343 three-phonon q-points): 18 min on 16 vCPUs (AMD EPYC).", "Together these used 76 vCPU-hours."]}}